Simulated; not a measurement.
{"material": "amorphous Hf₀.₈Sc₀.₂O₁.₉ on InGaSb₂", "family": "amorphous insulators on silicon, germanium and other cubic channels", "design": {"channel": "InGaSb2", "host": "Hf", "guest": "Sc", "share": 0.2, "nitrogen": 0}, "what": "one periodic stack of amorphous Hf₀.₈Sc₀.₂O₁.₉ and InGaSb₂(001), with two interfaces", "formula": "Ga24Hf48In24Sc12O126Sb40", "method": "A stack is periodic, with two abrupt interfaces on InGaSb₂(001), and has no native oxide, interlayer, hydrogen or fixed charge. Both of the channel's faces end in Ga and In. The insulator has just enough extra anions to take the electrons of the faces' cut bonds. The channel is an unstrained, ordered cell of eight atoms, and not a random alloy. The insulator was melted and quenched between the faces by the learned potential PET-MAD, with every mass set to 25 u, under restraints that keep the channel whole, its back bonds free of anions, the anions apart and the film unpolarised. Then r²SCAN relaxed it for up to about eight steps at one k-point, with the channel's inner planes held, and lined up the two sides by the potentials at their atoms. The insulator's edges are medians over 6 cells of the glass alone, which PET-MAD quenched and r²SCAN relaxed. They are from PBE0 with 1/ε∞ of exact exchange, in one snapshot of PET-MAD's zero-point and 300 K vibrations. The channel's edges are HSE06's at r²SCAN's lattice, with the valence edge raised as spin–orbit coupling raises r²SCAN's. The code is our DFT code, but for the channel's lattice and spin–orbit shift and the glass's ε∞, which are VASP's.", "check_against_measurements": {"summary": "This method failed its check, against internal photoemission from one group on 12 channels and photoemission from seven groups on silicon. Between channels, a change in the insulator's conduction edge over the channel's valence edge was 0.68 eV off (root mean square), where 0.5 was allowed and predicting no change gives 0.70. A change of insulator was 0.69 eV off for electrons, against 0.64, and 0.87 for holes, against 0.92. Without silica, both were about twice as far off as predicting no change. Against internal photoemission, the conduction edges of insulators other than silica lay 0.5 eV too low on silicon, on average, and 0.5 eV too high on germanium. Barriers for holes were 0.7 eV too high on average, and Al₂O₃'s and HfO₂'s on silicon 0.9 to 2.3 eV too high. Nine of the alloy channels weren't compared, SiGe among them. The channel's gap, which the barrier for electrons subtracts, is unchecked, as are the density, the permittivity and the bonds.", "properties": {}}, "caveats": ["The potential feels no long-range field, and it sets where the ions near the interface end up, and so the interface's dipole. Melting eight pairs again in r²SCAN moved their mean barriers by up to 0.7 eV, and the standard errors leave that out.", "A stack has a gap if r²SCAN gives it over 0.3 eV at its one k-point. The others are averaged in, and the mean is unsound if they are the majority.", "By our own rule, a cell is partly crystallised if its cations' strongest Bragg peak is over half a perfect crystal's. Glassy ones have 0.15 to 0.4 of it, and some lie between.", "The hybrid's gaps of these glasses can miss those of real films by about 2 eV either way. Silica's is 9.9 eV against a measured 8.9 (Afanas'ev and Stesmans, 2000)."], "caution": "Some of these results are doubtful; see the notes after them.", "this_stack": {"electron_barrier_ev": 3.106, "hole_barrier_ev": 3.006, "r2scan_gap_at_one_k_point_ev": 1.089}, "mean_of_all_stacks": {"electron_barrier_ev": 2.948, "hole_barrier_ev": 3.164, "percent_with_a_gap": 100.0}, "partly_crystallised": false, "strongest_bragg_peak_of_the_cations": 0.277, "mean_atom_of_the_channel_faces": {"bonds_to_insulator_anions": 2.25, "bonds_to_insulator_cations": 0.188, "bonds_along_the_face": 0.0, "share_with_under_four_bonds": 0.0}, "largest_force_left_ev_angstrom": 0.163, "quench_ps": 14.1, "structure_from_learned_potential": {"lattice_angstrom": [[12.697, 0.0, 0.0], [0.0, 12.697, 0.0], [0.0, 0.0, 33.878]], "sites_fractional": [["Ga", 0.9834, 0.0079, 0.458], ["In", 0.2793, 0.3086, 0.4811], ["Ga", 0.0312, 0.544, 0.4669], ["In", 0.2484, 0.7644, 0.4645], ["Ga", 0.4679, 0.9816, 0.4637], ["In", 0.7328, 0.2708, 0.4864], ["Ga", 0.4756, 0.4842, 0.458], ["In", 0.7813, 0.7935, 0.4628], ["Sb", 0.1214, 0.3843, 0.4268], ["Sb", 0.3701, 0.1405, 0.4268], ["Sb", 0.1115, 0.8824, 0.4179], ["Sb", 0.3779, 0.6336, 0.4178], ["Sb", 0.6096, 0.3586, 0.4219], ["Sb", 0.8682, 0.1553, 0.4256], ["Sb", 0.6125, 0.8801, 0.42], ["Sb", 0.8858, 0.6332, 0.4202], ["Ga", 0.0028, 0.2566, 0.3771], ["In", 0.2535, 0.009, 0.3754], ["Ga", 0.0011, 0.7506, 0.3726], ["In", 0.2474, 0.4999, 0.3745], ["Ga", 0.4929, 0.24, 0.3747], ["In", 0.7541, 0.009, 0.3764], ["Ga", 0.5037, 0.7508, 0.3737], ["In", 0.7462, 0.4961, 0.3771], ["Sb", 0.1164, 0.125, 0.3279], ["Sb", 0.3836, 0.375, 0.3279], ["Sb", 0.1164, 0.625, 0.3279], ["Sb", 0.3836, 0.875, 0.3279], ["Sb", 0.6164, 0.125, 0.3279], ["Sb", 0.8836, 0.375, 0.3279], ["Sb", 0.6164, 0.625, 0.3279], ["Sb", 0.8836, 0.875, 0.3279], ["Ga", 0.0, 0.0, 0.2811], ["In", 0.25, 0.25, 0.2811], ["Ga", 0.0, 0.5, 0.2811], ["In", 0.25, 0.75, 0.2811], ["Ga", 0.5, 0.0, 0.2811], ["In", 0.75, 0.25, 0.2811], ["Ga", 0.5, 0.5, 0.2811], ["In", 0.75, 0.75, 0.2811], ["Sb", 0.1164, 0.375, 0.2342], ["Sb", 0.3836, 0.125, 0.2342], ["Sb", 0.1164, 0.875, 0.2342], ["Sb", 0.3836, 0.625, 0.2342], ["Sb", 0.6164, 0.375, 0.2342], ["Sb", 0.8836, 0.125, 0.2342], ["Sb", 0.6164, 0.875, 0.2342], ["Sb", 0.8836, 0.625, 0.2342], ["Ga", 0.0, 0.25, 0.1874], ["In", 0.25, 0.0, 0.1874], ["Ga", 0.0, 0.75, 0.1874], ["In", 0.25, 0.5, 0.1874], ["Ga", 0.5, 0.25, 0.1874], ["In", 0.75, 0.0, 0.1874], ["Ga", 0.5, 0.75, 0.1874], ["In", 0.75, 0.5, 0.1874], ["Sb", 0.1164, 0.125, 0.1406], ["Sb", 0.3836, 0.375, 0.1406], ["Sb", 0.1164, 0.625, 0.1406], ["Sb", 0.3836, 0.875, 0.1406], ["Sb", 0.6164, 0.125, 0.1406], ["Sb", 0.8836, 0.375, 0.1406], ["Sb", 0.6164, 0.625, 0.1406], ["Sb", 0.8836, 0.875, 0.1406], ["Ga", 0.0151, 0.9859, 0.0934], ["In", 0.2505, 0.248, 0.0918], ["Ga", 0.004, 0.4949, 0.092], ["In", 0.2522, 0.745, 0.0899], ["Ga", 0.5083, 0.9891, 0.0961], ["In", 0.756, 0.2454, 0.0949], ["Ga", 0.5015, 0.4982, 0.0908], ["In", 0.7626, 0.7339, 0.094], ["Sb", 0.1235, 0.3744, 0.041], ["Sb", 0.3929, 0.1126, 0.0509], ["Sb", 0.1316, 0.8805, 0.0416], ["Sb", 0.3892, 0.6184, 0.0397], ["Sb", 0.6343, 0.3709, 0.0459], ["Sb", 0.8887, 0.1142, 0.0496], ["Sb", 0.6188, 0.8562, 0.0528], ["Sb", 0.8801, 0.6025, 0.0437], ["Ga", 0.9814, 0.2527, 0.0041], ["In", 0.307, 0.0029, 0.9864], ["Ga", 0.9947, 0.7491, 0.0068], ["In", 0.2638, 0.483, 0.984], ["Ga", 0.5397, 0.2145, 0.0093], ["In", 0.7397, 0.996, 0.0085], ["Ga", 0.5157, 0.7539, 0.992], ["In", 0.7732, 0.4568, 0.9874], ["O", 0.2812, 0.3727, 0.9353], ["O", 0.404, 0.5601, 0.5965], ["Sc", 0.3244, 0.6885, 0.9184], ["Sc", 0.5594, 0.69, 0.605], ["Sc", 0.4597, 0.544, 0.5419], ["Hf", 0.6682, 0.9106, 0.8552], ["Hf", 0.5498, 0.9913, 0.947], ["O", 0.5179, 0.045, 0.7225], ["O", 0.2977, 0.7219, 0.8223], ["Hf", 0.0627, 0.5532, 0.624], ["O", 0.6988, 0.1969, 0.707], ["O", 0.6903, 0.0253, 0.5869], ["O", 0.2772, 0.6792, 0.7125], ["O", 0.5653, 0.4017, 0.6391], ["Sc", 0.4394, 0.3981, 0.7492], ["O", 0.3686, 0.9465, 0.8275], ["O", 0.5531, 0.9952, 0.8869], ["O", 0.4611, 0.9528, 0.5669], ["O", 0.046, 0.4504, 0.9174], ["O", 0.9355, 0.1615, 0.8716], ["Hf", 0.3684, 0.2417, 0.9343], ["O", 0.9822, 0.7394, 0.8184], ["Hf", 0.9944, 0.8086, 0.6852], ["Hf", 0.6512, 0.34, 0.6898], ["Hf", 0.5124, 0.5522, 0.6798], ["O", 0.4546, 0.6697, 0.9512], ["O", 0.9097, 0.5182, 0.7512], ["O", 0.7331, 0.7849, 0.8193], ["Hf", 0.8447, 0.7016, 0.8527], ["O", 0.0454, 0.038, 0.5092], ["O", 0.8543, 0.8746, 0.5818], ["O", 0.8672, 0.9305, 0.4852], ["O", 0.6019, 0.5312, 0.567], ["O", 0.7715, 0.4233, 0.6644], ["Hf", 0.5646, 0.0854, 0.5539], ["Hf", 0.8886, 0.422, 0.706], ["O", 0.3351, 0.8081, 0.601], ["O", 0.145, 0.1222, 0.8109], ["O", 0.4867, 0.2155, 0.5676], ["Hf", 0.2439, 0.3936, 0.6887], ["O", 0.6096, 0.0978, 0.9858], ["O", 0.2695, 0.0943, 0.6852], ["Hf", 0.4109, 0.0658, 0.8697], ["Hf", 0.1388, 0.619, 0.7169], ["Hf", 0.2284, 0.1669, 0.6357], ["O", 0.0677, 0.6603, 0.9736], ["Hf", 0.1326, 0.1144, 0.9227], ["Sc", 0.3867, 0.1677, 0.7234], ["O", 0.4887, 0.2495, 0.761], ["O", 0.1113, 0.2585, 0.8886], ["O", 0.7353, 0.6799, 0.898], ["O", 0.909, 0.229, 0.7997], ["Hf", 0.7796, 0.1857, 0.591], ["O", 0.512, 0.6648, 0.7236], ["O", 0.4475, 0.689, 0.6538], ["O", 0.6994, 0.1911, 0.794], ["O", 0.3101, 0.3067, 0.731], ["Hf", 0.0085, 0.8659, 0.7786], ["O", 0.3828, 0.4684, 0.6909], ["O", 0.8476, 0.3397, 0.8843], ["Hf", 0.6133, 0.7465, 0.7756], ["Hf", 0.2241, 0.9892, 0.7983], ["O", 0.9389, 0.6855, 0.9004], ["O", 0.2688, 0.0405, 0.6049], ["O", 0.228, 0.5636, 0.9289], ["O", 0.9052, 0.0933, 0.5624], ["O", 0.3312, 0.2849, 0.6356], ["O", 0.896, 0.343, 0.9722], ["O", 0.9831, 0.6576, 0.5903], ["O", 0.4176, 0.0757, 0.9344], ["Hf", 0.0511, 0.2263, 0.8291], ["O", 0.6441, 0.7232, 0.9629], ["Hf", 0.7117, 0.4353, 0.8753], ["O", 0.2458, 0.0504, 0.8779], ["Hf", 0.8172, 0.2031, 0.7482], ["Sc", 0.1964, 0.4249, 0.8885], ["O", 0.7835, 0.4263, 0.5042], ["O", 0.8198, 0.0504, 0.7409], ["O", 0.7479, 0.3754, 0.8189], ["O", 0.5625, 0.5566, 0.492], ["O", 0.958, 0.2898, 0.5253], ["O", 0.3282, 0.054, 0.7599], ["O", 0.4799, 0.7082, 0.5474], ["Sc", 0.2286, 0.9445, 0.7095], ["O", 0.3722, 0.894, 0.6784], ["O", 0.7586, 0.3714, 0.7401], ["O", 0.5721, 0.4478, 0.7204], ["O", 0.51, 0.406, 0.8078], ["O", 0.9904, 0.7952, 0.5345], ["O", 0.3082, 0.4569, 0.8462], ["Hf", 0.5607, 0.2502, 0.8134], ["Hf", 0.4875, 0.2656, 0.6226], ["O", 0.8099, 0.5529, 0.8405], ["O", 0.0937, 0.1978, 0.6002], ["O", 0.1897, 0.9641, 0.9469], ["Hf", 0.0056, 0.2971, 0.6374], ["O", 0.5818, 0.5281, 0.8685], ["O", 0.034, 0.6607, 0.6694], ["O", 0.7092, 0.9978, 0.6667], ["O", 0.6475, 0.2803, 0.868], ["O", 0.2435, 0.1637, 0.9589], ["O", 0.8453, 0.8534, 0.6624], ["O", 0.0657, 0.7539, 0.7354], ["Sc", 0.3063, 0.6476, 0.6235], ["O", 0.0029, 0.4466, 0.6665], ["O", 0.9957, 0.5424, 0.5214], ["O", 0.1182, 0.3612, 0.8167], ["O", 0.4824, 0.0852, 0.6331], ["Sc", 0.6988, 0.555, 0.5197], ["O", 0.264, 0.8523, 0.7603], ["O", 0.1675, 0.4643, 0.7349], ["Hf", 0.7254, 0.8951, 0.619], ["Hf", 0.4439, 0.5345, 0.8312], ["O", 0.6956, 0.1861, 0.5369], ["Hf", 0.9681, 0.3146, 0.9189], ["O", 0.2356, 0.7648, 0.5279], ["Hf", 0.9008, 0.4236, 0.5478], ["Hf", 0.8487, 0.7138, 0.566], ["O", 0.4601, 0.8886, 0.9753], ["O", 0.4627, 0.8334, 0.7518], ["O", 0.6533, 0.8317, 0.7249], ["Hf", 0.0667, 0.6152, 0.9198], ["O", 0.1316, 0.6429, 0.4814], ["O", 0.9349, 0.9644, 0.8149], ["O", 0.5714, 0.8926, 0.81], ["O", 0.7757, 0.6987, 0.5136], ["O", 0.5715, 0.7943, 0.8823], ["Sc", 0.4308, 0.8001, 0.848], ["O", 0.5502, 0.0471, 0.4997], ["O", 0.8843, 0.8099, 0.9789], ["Hf", 0.9077, 0.9988, 0.8679], ["O", 0.488, 0.6829, 0.8055], ["O", 0.8868, 0.2042, 0.6331], ["O", 0.0176, 0.1868, 0.9547], ["O", 0.7074, 0.7483, 0.5928], ["O", 0.6879, 0.6117, 0.7708], ["Hf", 0.5952, 0.1032, 0.6765], ["O", 0.4959, 0.1076, 0.8207], ["O", 0.1316, 0.5575, 0.8539], ["Hf", 0.5012, 0.8065, 0.6916], ["O", 0.1872, 0.2329, 0.5211], ["O", 0.3853, 0.4331, 0.4987], ["O", 0.5057, 0.2422, 0.6839], ["O", 0.7106, 0.4769, 0.9323], ["O", 0.4015, 0.2216, 0.8774], ["O", 0.1102, 0.9, 0.6739], ["O", 0.807, 0.5534, 0.5714], ["Sc", 0.7007, 0.4735, 0.6108], ["Hf", 0.7893, 0.2203, 0.844], ["Hf", 0.3488, 0.7192, 0.7635], ["O", 0.5736, 0.8472, 0.6386], ["Hf", 0.9296, 0.9502, 0.5383], ["O", 0.1778, 0.6134, 0.5862], ["O", 0.7036, 0.9329, 0.9496], ["O", 0.109, 0.9697, 0.756], ["Hf", 0.0974, 0.6778, 0.5394], ["Hf", 0.7768, 0.7923, 0.9395], ["O", 0.1986, 0.5384, 0.6587], ["Sc", 0.4713, 0.9877, 0.7768], ["O", 0.7561, 0.0549, 0.8566], ["Hf", 0.7806, 0.4955, 0.7833], ["O", 0.6522, 0.212, 0.6292], ["O", 0.1575, 0.7389, 0.8945], ["Hf", 0.3813, 0.8246, 0.5435], ["O", 0.4246, 0.6446, 0.8781], ["O", 0.48, 0.2843, 0.9684], ["Hf", 0.1912, 0.9, 0.8921], ["O", 0.0125, 0.4158, 0.5944], ["O", 0.9272, 0.274, 0.7109], ["O", 0.9028, 0.8518, 0.7353], ["O", 0.1403, 0.2783, 0.6685], ["Hf", 0.7771, 0.9237, 0.7129], ["O", 0.1565, 0.6236, 0.78], ["O", 0.791, 0.3463, 0.5829], ["O", 0.6327, 0.5954, 0.6437], ["O", 0.1417, 0.8756, 0.8319], ["Hf", 0.3864, 0.9558, 0.622], ["Hf", 0.0556, 0.1799, 0.5416], ["O", 0.0452, 0.9876, 0.8981], ["Hf", 0.5779, 0.6533, 0.9091], ["O", 0.38, 0.8803, 0.4861], ["Hf", 0.2049, 0.4805, 0.7972], ["Hf", 0.1399, 0.7045, 0.8323], ["O", 0.3391, 0.8406, 0.897], ["O", 0.3565, 0.5286, 0.7771], ["O", 0.8182, 0.8672, 0.8846]]}, "structure_after_r2scan": {"lattice_angstrom": [[12.697, 0.0, 0.0], [0.0, 12.697, 0.0], [0.0, 0.0, 33.878]], "sites_fractional": [["Ga", 0.9805, 0.0065, 0.4584], ["In", 0.2803, 0.3065, 0.4804], ["Ga", 0.0298, 0.5488, 0.467], ["In", 0.248, 0.7651, 0.4658], ["Ga", 0.4683, 0.9829, 0.4638], ["In", 0.7368, 0.2694, 0.4871], ["Ga", 0.4744, 0.4865, 0.4578], ["In", 0.7777, 0.794, 0.4634], ["Sb", 0.1191, 0.3856, 0.428], ["Sb", 0.3709, 0.1414, 0.4268], ["Sb", 0.11, 0.8818, 0.419], ["Sb", 0.3759, 0.6352, 0.4179], ["Sb", 0.6096, 0.3583, 0.4234], ["Sb", 0.8689, 0.1554, 0.4259], ["Sb", 0.6102, 0.8787, 0.4202], ["Sb", 0.8851, 0.6373, 0.4204], ["Ga", 0.0037, 0.2578, 0.3771], ["In", 0.2522, 0.0087, 0.376], ["Ga", 0.0015, 0.7514, 0.3724], ["In", 0.246, 0.4993, 0.375], ["Ga", 0.4942, 0.2415, 0.3747], ["In", 0.7524, 0.0081, 0.377], ["Ga", 0.5027, 0.7499, 0.3733], ["In", 0.746, 0.4961, 0.3781], ["Sb", 0.1164, 0.125, 0.3279], ["Sb", 0.3836, 0.375, 0.3279], ["Sb", 0.1164, 0.625, 0.3279], ["Sb", 0.3836, 0.875, 0.3279], ["Sb", 0.6164, 0.125, 0.3279], ["Sb", 0.8836, 0.375, 0.3279], ["Sb", 0.6164, 0.625, 0.3279], ["Sb", 0.8836, 0.875, 0.3279], ["Ga", 0.0, 0.0, 0.2811], ["In", 0.25, 0.25, 0.2811], ["Ga", 0.0, 0.5, 0.2811], ["In", 0.25, 0.75, 0.2811], ["Ga", 0.5, 0.0, 0.2811], ["In", 0.75, 0.25, 0.2811], ["Ga", 0.5, 0.5, 0.2811], ["In", 0.75, 0.75, 0.2811], ["Sb", 0.1164, 0.375, 0.2342], ["Sb", 0.3836, 0.125, 0.2342], ["Sb", 0.1164, 0.875, 0.2342], ["Sb", 0.3836, 0.625, 0.2342], ["Sb", 0.6164, 0.375, 0.2342], ["Sb", 0.8836, 0.125, 0.2342], ["Sb", 0.6164, 0.875, 0.2342], ["Sb", 0.8836, 0.625, 0.2342], ["Ga", 0.0, 0.25, 0.1874], ["In", 0.25, 0.0, 0.1874], ["Ga", 0.0, 0.75, 0.1874], ["In", 0.25, 0.5, 0.1874], ["Ga", 0.5, 0.25, 0.1874], ["In", 0.75, 0.0, 0.1874], ["Ga", 0.5, 0.75, 0.1874], ["In", 0.75, 0.5, 0.1874], ["Sb", 0.1164, 0.125, 0.1406], ["Sb", 0.3836, 0.375, 0.1406], ["Sb", 0.1164, 0.625, 0.1406], ["Sb", 0.3836, 0.875, 0.1406], ["Sb", 0.6164, 0.125, 0.1406], ["Sb", 0.8836, 0.375, 0.1406], ["Sb", 0.6164, 0.625, 0.1406], ["Sb", 0.8836, 0.875, 0.1406], ["Ga", 0.0154, 0.9862, 0.0936], ["In", 0.2473, 0.2517, 0.0923], ["Ga", 0.0032, 0.4971, 0.0922], ["In", 0.2512, 0.7448, 0.0896], ["Ga", 0.5045, 0.993, 0.0966], ["In", 0.7546, 0.2477, 0.0949], ["Ga", 0.5011, 0.4992, 0.0916], ["In", 0.7587, 0.738, 0.0946], ["Sb", 0.1264, 0.381, 0.0406], ["Sb", 0.3908, 0.1185, 0.0514], ["Sb", 0.1322, 0.8827, 0.041], ["Sb", 0.3907, 0.6174, 0.0398], ["Sb", 0.6333, 0.3761, 0.0459], ["Sb", 0.8903, 0.1179, 0.0499], ["Sb", 0.6176, 0.8642, 0.0531], ["Sb", 0.8767, 0.6066, 0.0448], ["Ga", 0.9822, 0.2607, 0.0062], ["In", 0.3095, 0.0101, 0.9869], ["Ga", 0.9903, 0.7526, 0.0085], ["In", 0.2719, 0.4793, 0.9831], ["Ga", 0.5339, 0.2232, 0.0101], ["In", 0.7325, 0.0124, 0.0105], ["Ga", 0.5159, 0.7597, 0.9938], ["In", 0.7696, 0.4673, 0.9873], ["O", 0.2851, 0.3753, 0.9316], ["O", 0.4041, 0.5698, 0.5967], ["Sc", 0.3302, 0.6951, 0.9197], ["Sc", 0.5471, 0.703, 0.607], ["Sc", 0.4596, 0.5408, 0.5419], ["Hf", 0.6709, 0.9122, 0.8542], ["Hf", 0.5492, 0.9962, 0.9477], ["O", 0.5111, 0.0449, 0.7239], ["O", 0.2914, 0.7279, 0.8285], ["Hf", 0.0563, 0.5607, 0.6258], ["O", 0.6911, 0.2003, 0.7103], ["O", 0.6884, 0.0289, 0.5887], ["O", 0.274, 0.6875, 0.7155], ["O", 0.5596, 0.4026, 0.6413], ["Sc", 0.436, 0.4023, 0.752], ["O", 0.3669, 0.9446, 0.8285], ["O", 0.5528, 0.9896, 0.8874], ["O", 0.4614, 0.9541, 0.5672], ["O", 0.0477, 0.4519, 0.9173], ["O", 0.9336, 0.1727, 0.8756], ["Hf", 0.3758, 0.2469, 0.9308], ["O", 0.9789, 0.746, 0.8137], ["Hf", 0.9909, 0.8173, 0.6854], ["Hf", 0.6457, 0.3421, 0.6915], ["Hf", 0.51, 0.553, 0.6797], ["O", 0.4621, 0.6746, 0.9522], ["O", 0.9087, 0.5181, 0.751], ["O", 0.7369, 0.793, 0.8182], ["Hf", 0.8479, 0.7114, 0.8528], ["O", 0.0423, 0.0388, 0.5089], ["O", 0.8457, 0.8771, 0.5811], ["O", 0.8635, 0.9306, 0.4858], ["O", 0.5973, 0.5012, 0.5634], ["O", 0.7656, 0.4234, 0.666], ["Hf", 0.5661, 0.0862, 0.5538], ["Hf", 0.8845, 0.4163, 0.7074], ["O", 0.3414, 0.8066, 0.6016], ["O", 0.1375, 0.1273, 0.8142], ["O", 0.4883, 0.2149, 0.5684], ["Hf", 0.2367, 0.4023, 0.6917], ["O", 0.6042, 0.1076, 0.9863], ["O", 0.2635, 0.1018, 0.6883], ["Hf", 0.4156, 0.0621, 0.8692], ["Hf", 0.135, 0.6287, 0.7187], ["Hf", 0.2262, 0.1689, 0.6371], ["O", 0.053, 0.6601, 0.9741], ["Hf", 0.1344, 0.1206, 0.9235], ["Sc", 0.381, 0.1731, 0.7264], ["O", 0.475, 0.2526, 0.7666], ["O", 0.1115, 0.2608, 0.8894], ["O", 0.7548, 0.6865, 0.9026], ["O", 0.9021, 0.226, 0.8035], ["Hf", 0.7793, 0.1875, 0.5931], ["O", 0.5312, 0.6672, 0.7221], ["O", 0.4399, 0.6909, 0.6568], ["O", 0.6877, 0.2062, 0.7995], ["O", 0.3048, 0.3137, 0.7326], ["Hf", 0.007, 0.876, 0.7787], ["O", 0.3765, 0.4746, 0.6914], ["O", 0.8357, 0.3426, 0.8934], ["Hf", 0.6079, 0.7449, 0.7751], ["Hf", 0.2208, 0.9957, 0.8014], ["O", 0.9767, 0.6887, 0.8868], ["O", 0.2683, 0.0402, 0.6077], ["O", 0.2331, 0.5708, 0.9326], ["O", 0.9054, 0.0953, 0.5641], ["O", 0.3309, 0.2816, 0.6342], ["O", 0.8962, 0.3521, 0.9746], ["O", 0.9742, 0.6596, 0.5912], ["O", 0.4222, 0.0836, 0.9329], ["Hf", 0.0464, 0.2333, 0.8308], ["O", 0.6472, 0.7339, 0.9656], ["Hf", 0.7156, 0.447, 0.8762], ["O", 0.25, 0.0557, 0.8774], ["Hf", 0.804, 0.2062, 0.7536], ["Sc", 0.1919, 0.4182, 0.8856], ["O", 0.7837, 0.4263, 0.5038], ["O", 0.7988, 0.0524, 0.7468], ["O", 0.7708, 0.382, 0.8234], ["O", 0.5577, 0.5634, 0.4917], ["O", 0.9578, 0.2931, 0.5261], ["O", 0.3252, 0.0594, 0.7633], ["O", 0.4857, 0.7096, 0.5479], ["Sc", 0.2244, 0.952, 0.7112], ["O", 0.366, 0.8987, 0.6793], ["O", 0.7513, 0.3764, 0.7428], ["O", 0.565, 0.4497, 0.7217], ["O", 0.5096, 0.4117, 0.8095], ["O", 0.9905, 0.7998, 0.5357], ["O", 0.3108, 0.4591, 0.8474], ["Hf", 0.5427, 0.2523, 0.8206], ["Hf", 0.4862, 0.2636, 0.6236], ["O", 0.8081, 0.5643, 0.8416], ["O", 0.0963, 0.2019, 0.5989], ["O", 0.1929, 0.9706, 0.9477], ["Hf", 0.0086, 0.3044, 0.6338], ["O", 0.5864, 0.537, 0.8679], ["O", 0.029, 0.6681, 0.6709], ["O", 0.707, 0.0032, 0.668], ["O", 0.6427, 0.298, 0.8691], ["O", 0.2519, 0.1702, 0.9567], ["O", 0.8403, 0.8567, 0.6629], ["O", 0.064, 0.7646, 0.7353], ["Sc", 0.3026, 0.6515, 0.6244], ["O", 0.9953, 0.4471, 0.6666], ["O", 0.991, 0.5482, 0.5214], ["O", 0.1218, 0.3678, 0.8211], ["O", 0.4817, 0.0872, 0.6346], ["Sc", 0.6939, 0.5512, 0.5193], ["O", 0.2564, 0.8605, 0.764], ["O", 0.1623, 0.4743, 0.7379], ["Hf", 0.7227, 0.8979, 0.6204], ["Hf", 0.4447, 0.54, 0.8333], ["O", 0.6983, 0.1877, 0.5381], ["Hf", 0.9664, 0.3173, 0.9216], ["O", 0.2367, 0.7651, 0.5293], ["Hf", 0.8989, 0.4273, 0.5477], ["Hf", 0.8394, 0.7155, 0.5667], ["O", 0.4593, 0.8956, 0.9765], ["O", 0.4532, 0.8293, 0.7528], ["O", 0.6481, 0.8408, 0.7275], ["Hf", 0.0766, 0.6145, 0.9217], ["O", 0.1323, 0.6438, 0.4828], ["O", 0.9354, 0.9715, 0.8173], ["O", 0.564, 0.8855, 0.812], ["O", 0.7703, 0.6997, 0.5141], ["O", 0.5863, 0.7925, 0.8836], ["Sc", 0.4376, 0.8022, 0.8505], ["O", 0.5514, 0.0488, 0.4995], ["O", 0.8863, 0.8174, 0.9788], ["Hf", 0.9084, 0.0075, 0.87], ["O", 0.4813, 0.685, 0.8059], ["O", 0.8896, 0.2117, 0.6344], ["O", 0.0221, 0.1938, 0.9573], ["O", 0.7002, 0.7519, 0.5945], ["O", 0.6861, 0.6123, 0.7741], ["Hf", 0.5907, 0.1054, 0.6793], ["O", 0.5011, 0.0973, 0.8204], ["O", 0.1375, 0.5591, 0.8544], ["Hf", 0.4941, 0.8081, 0.6939], ["O", 0.1849, 0.2314, 0.5195], ["O", 0.3844, 0.4324, 0.4982], ["O", 0.5001, 0.243, 0.6862], ["O", 0.6965, 0.5011, 0.9337], ["O", 0.4224, 0.2241, 0.8729], ["O", 0.1072, 0.9084, 0.6745], ["O", 0.7977, 0.555, 0.5712], ["Sc", 0.694, 0.4706, 0.6104], ["Hf", 0.7836, 0.2281, 0.8481], ["Hf", 0.332, 0.725, 0.7695], ["O", 0.5661, 0.8526, 0.6406], ["Hf", 0.9272, 0.9515, 0.5389], ["O", 0.1715, 0.6201, 0.5886], ["O", 0.7053, 0.9494, 0.9507], ["O", 0.1087, 0.9819, 0.7578], ["Hf", 0.0939, 0.6807, 0.5403], ["Hf", 0.774, 0.8071, 0.9419], ["O", 0.1915, 0.5457, 0.6614], ["Sc", 0.4668, 0.9841, 0.7776], ["O", 0.7553, 0.0606, 0.8587], ["Hf", 0.7829, 0.4985, 0.7845], ["O", 0.6524, 0.2158, 0.632], ["O", 0.1698, 0.7443, 0.8987], ["Hf", 0.3844, 0.8243, 0.5434], ["O", 0.4319, 0.65, 0.8802], ["O", 0.476, 0.2929, 0.9684], ["Hf", 0.1973, 0.9044, 0.8936], ["O", 0.0135, 0.4253, 0.5932], ["O", 0.9192, 0.2717, 0.719], ["O", 0.905, 0.8697, 0.7345], ["O", 0.1389, 0.2877, 0.6676], ["Hf", 0.771, 0.9297, 0.7145], ["O", 0.1603, 0.6392, 0.7824], ["O", 0.7935, 0.3475, 0.5837], ["O", 0.6221, 0.5959, 0.6399], ["O", 0.1384, 0.8804, 0.835], ["Hf", 0.3882, 0.9567, 0.6229], ["Hf", 0.0539, 0.1803, 0.5409], ["O", 0.0481, 0.9958, 0.899], ["Hf", 0.5895, 0.6525, 0.9128], ["O", 0.3809, 0.8811, 0.4865], ["Hf", 0.2039, 0.4919, 0.7999], ["Hf", 0.1265, 0.7107, 0.8376], ["O", 0.348, 0.8501, 0.8993], ["O", 0.3532, 0.5346, 0.7792], ["O", 0.8218, 0.8733, 0.8853]]}, "definitions": "The barrier for holes is the channel's valence edge less the insulator's, and that for electrons is the insulator's conduction edge less the channel's. By our own rule, the glass's valence edge passes over one filled level for every 20 anions, which in oxides usually puts it 0.2 to 0.7 eV under the highest, and with nitrogen can put it further. Its conduction edge passes over up to as many empty levels that are spread over fewer than ten atoms.", "notes_on_the_results": {"caveats": ["The channel has next to no gap in this calculation, and any that the real one has would lower the barrier for electrons."]}, "run_times": ["r²SCAN and HSE06 on the channel's crystal in our DFT code (8 atoms): 296 s on 16 vCPUs (Intel Xeon).", "melt, quench and vibrations of the glass with PET-MAD, 6 runs (87 atoms): 2,039 to 2,196 s each on 4 vCPUs (AMD EPYC).", "r²SCAN relaxation of the glass in our DFT code, 6 runs (87 atoms): 123 to 295 s each on 16 vCPUs (AMD EPYC, Intel Xeon).", "levels of the glass in our DFT code, once with HSE06 and twice with dielectric-dependent PBE0, 6 runs (87 atoms): 292 to 955 s each on 16 vCPUs (AMD EPYC, Intel Xeon).", "melt and quench of the insulator on the channel with PET-MAD, 10 runs (274 atoms): 1,063 to 1,516 s each on 16 vCPUs (AMD EPYC, Intel Xeon).", "r²SCAN relaxation of the stack in our DFT code, 10 runs (274 atoms): 603 to 1,373 s each on 16 vCPUs (AMD EPYC, Intel Xeon)."]}